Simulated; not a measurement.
{"formula": "CaVF4", "space_group": "I4_1md", "property": "orbital make-up of the electronic states", "method": {"name": "r²SCAN+U (U = 1 eV on V), with Löwdin's projections of the states", "program": "our DFT code", "known_error": "In our tests on eleven compounds of Cr to Ni, VASP's U, which acts on other orbitals than our DFT code's, gave the d states 1 to 9 points more of the valence edge, in one made the lowest empty state another band's, and moved the d states' centre up by up to 0.4 eV and the anion's p down by up to 0.6 in the five where those were compared, while another choice of orbitals often changes a share by 10 to 60% of itself."}, "notes": ["Our DFT code projects the states on free atoms' orbitals, made orthogonal by Löwdin's method, and our own script averages over energy, so counts and shares are approximate.", "A shell's centre is the mean energy of the middle 80% of its filled states, over all its element's atoms, and its marks are the means around their 10% and 90% points. Its count includes its share of the bonds, so a formally empty shell has one too.", "What a shell has below the lowest energy that is counted, as in the 2s bands of N, O and F, is left out, so its count can be short.", "Energies are from the valence-band top, and states are counted down to −12 eV. A shell may have gaps between its marks, so its centre is a mean and needn't be a level. Weight in a distant band can pull a mark far out, and the centre too.", "The U lowers the filled states of the shell that it acts on and raises the empty ones, so these figures depend on its size.", "The shares of the highest filled and the lowest empty state are means over any states that are degenerate with them. Those within 0.3 eV can differ, since a flatter band nearby can outweigh that state.", "The empty d shell of Ca is projected on for the shares, and not for the counts.", "The d shell of Ca is wide enough to take in part of the neighbours' states, so its weight in the filled states can be too high.", "The remaining notes are on the crystal's structure and ground state.", "In our tests on five chlorides and bromides, the gap in r²SCAN with a U was up to 1.5 eV too narrow. We have tested no fluoride, whose gap may be several eV too narrow.", "r²SCAN+U can choose the wrong magnetic order, or give one to a crystal that really has none."], "caution": "Some of these results are doubtful; see the notes after them.", "values": {"filled_shells": {"V 3d": {"electrons_per_atom": 3.4, "centre_eV": -0.87, "lower_mark_eV": -6.6, "upper_mark_eV": -0.1}, "F 2p": {"electrons_per_atom": 5.7, "centre_eV": -6.25, "lower_mark_eV": -7.2, "upper_mark_eV": -5.5}}, "shares_within_0.3_eV_of_the_valence_band_top_percent": {"V 3d": 92, "F 2p": 8, "the rest": 1}, "shares_within_0.3_eV_of_the_conduction_band_bottom_percent": {"Ca 3d": 4, "F 2p": 1, "V 3d": 1, "the rest": 94}, "shares_of_the_highest_filled_state_percent": {"V 3d": 89, "F 2p": 9, "Ca 3d": 1, "the rest": 1}, "shares_of_the_lowest_empty_state_percent": {"Ca 3d": 4, "V 3d": 1, "the rest": 96}, "other_spins_edge_below_the_valence_band_top_eV": 5.08, "other_spins_edge_above_the_conduction_band_bottom_eV": 0.36, "top_and_bottom_have_opposite_spins": false}, "structure": {"cell": {"a": 7.058, "c": 6.789}, "sites": [["Ca", "4a", 0, 0, 0], ["V", "4a", 0, 0, 0.4988], ["F", "8b", 0, 0.1893, 0.2655], ["F", "8b", 0, 0.1988, 0.736]], "relaxed_in": "r²SCAN+U (U = 1 eV on V)", "starting_structure": "a calculated one from the Alexandria database"}, "ground_state": {"method": "r²SCAN+U", "program": "our DFT code", "energy_above_hull_meV_per_atom": 55, "magnetic_order": "ferromagnetic", "kind_of_order_is_decided_in_this_method": false}, "notes_on_the_results": {"notes": ["The rest of the states lies in shells that aren't named, such as most elements' outer s, or in no orbital, as between the atoms. At the conduction-band bottom it is so large that the named shells are a poor description. Most metals' empty p shells aren't projected on, so their neighbours' counts and shares take in part of that weight.", "The remaining notes are on the crystal's structure and ground state.", "The crystal's relaxation began in space group Fdd2 with 12 atoms in the primitive cell, and ended within 0.03 Å of the higher symmetry of space group I4_1md.", "The magnetic order is undecided, since the lowest states are too close to rank with confidence.", "The gap depends on the order: in r²SCAN+U and on the same k-points, another state, with opposed spins and no net moment, has a gap that is 0.20 eV wider."]}, "run_times": {"this_property": ["Our DFT code, r²SCAN+U single point with density of states, 2 runs (12 atoms, 5×5×5 k-mesh, 12×12×12 k-mesh for the density of states, spin-polarised): 55 to 63 s each on 16 vCPUs (AMD EPYC).", "Of these, the runs added for the analysis of the shells (methods run: r²SCAN+U) used 15 vCPU-minutes.", "Of these, the runs added for the analysis of the band edges (methods run: r²SCAN+U) used 17 vCPU-minutes.", "A calculation may also rest on runs that weren't added for it."]}}